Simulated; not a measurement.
{"formula": "AgBiP2Se6", "space_group": "R-3", "property": "the gap in a hybrid whose exact exchange follows the crystal's screening at every distance", "method": {"name": "a range-separated dielectric-dependent hybrid, starting from the crystal as relaxed in r²SCAN+rVV10", "program": "dft", "run_in": "DD-RSH-CAM with spin–orbit coupling", "in_general": "DD-RSH-CAM (Chen et al., 2018, Phys. Rev. Materials 2, 073803) has full exact exchange at short range, and at long range a share 1/ε∞, by r²SCAN. Elements beyond Ni bring spin–orbit coupling, except beside some lanthanides. Zero-point motion is omitted. On 37 semiconductors without O or Cu, at measured cells, its mean error was 0.16 eV, and plain HSE06's 0.22. Many oxides' gaps are 0.5 to 1 eV too wide. The DFT code gives the permittivity, the screening and the levels. Our own scripts fit the range, and find the band edges, taking levels between the k-mesh's points from a like hybrid of shorter range."}, "caution": "Some of these results are doubtful; see the notes after them.", "structure": {"cell": {"a": 6.665, "c": 40.044}, "sites": [["Ag", "6c", 0, 0, 0.0932], ["Bi", "6c", 0, 0, 0.4125], ["P", "6c", 0, 0, 0.2223], ["P", "6c", 0, 0, 0.2789], ["Se", "18f", 0.0009, 0.3746, 0.6274], ["Se", "18f", 0.0113, 0.6475, 0.8716]], "relaxed_in": "r²SCAN+rVV10", "starting_structure": "a measured one from the Crystallography Open Database"}, "values": {"band_gap_by_DD-RSH-CAM_in_eV": 1.79, "excess_of_the_least_direct_gap_over_the_band_gap_by_DD-RSH-CAM_in_eV": 0, "electronic_permittivity_by_r²SCAN": 9.01, "inverse_range_of_the_screening_in_Å⁻¹": 1.2}, "notes_on_the_results": {"notes": ["The DFT code calculated the crystal as relaxed in r²SCAN+rVV10, with no atom moved, and made its orbitals self-consistent in the dielectric-dependent hybrid DD-RSH-CAM. Here its share of exact exchange falls from 100% at short range to 11.1% at long range, and the rest is PBE's. The share is half way down when two electrons are 0.40 Å apart.", "The share at long range is the inverse of the electronic permittivity, which by perturbation theory in r²SCAN is 9.01, the mean of the principal values 6.32, 10.35 and 10.35. One share is a rough description of screening that differs so much by direction.", "The inverse range, μ = 1.20 Å⁻¹, is fitted to the screening, as calculated at 1196 wavevectors in the random-phase approximation on r²SCAN's bands.", "Band gap in DD-RSH-CAM, with spin–orbit coupling: 1.79 eV, direct, at Γ. Without the coupling the band gap is 2.17 eV. The change that the coupling makes was found on a coarser k-mesh."]}, "run_times": {"this_calculation": ["r²SCAN DFPT permittivity and Born charges with their ground state (20 atoms, 32 k-points, further k-points of its own for the field's response): 3.0 min on 16 vCPUs (AMD EPYC).", "RPA@r²SCAN dielectric matrix at one q-point with its ground state (20 atoms, 4 k-points, 2,142 empty bands, 100 eV screening cutoff): 1.7 min on 16 vCPUs (Intel Xeon).", "DD-RSH-CAM single point, 2 runs (20 atoms): 1.7 min (16 k-points) and 2.4 min (25 k-points) on 16 vCPUs (Intel Xeon).", "DD-RSH-CAM's screened stand-in single point with band energies, 2 runs (20 atoms): 2.6 min (16 k-points, bands at 5 k-points) and 4.9 min (25 k-points, bands at 6 k-points) on 16 vCPUs (Intel Xeon).", "r²SCAN+SOC single point with band energies (20 atoms, 16 k-points, with a search for the band edges over many further k-points): 19 s on 16 vCPUs (Intel Xeon).", "DD-RSH-CAM+SOC single point (20 atoms, 16 k-points): 7.5 min on 32 vCPUs (Intel Xeon).", "DD-RSH-CAM's screened stand-in+SOC single point with band energies (20 atoms, 16 k-points, bands at 2 k-points): 24 min on 8 vCPUs (AMD EPYC).", "Together these used 12 vCPU-hours."]}}